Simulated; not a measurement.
{"formula": "MnIn2I4", "space_group": "P2_1/m", "property": "magnetic ground state among collinear orders", "method": {"name": "r²SCAN+U+rVV10 (U = 1.7 eV on Mn)", "program": "dft", "known_error": "On oxides and halides with a U in our tests, it told rightly whether a magnet has a net moment or is an antiferromagnet in 158 of 184, missed measured ordered moments by 0.3 μB on average, and gave an order to 10 of 11 that really have none. Its competing phases and elements may have used any of our builds. Put on one zero, their energies agreed within 0.13 meV per atom in nine of ten, but about one magnetic run in fifty ended in another state."}, "notes": ["The moments are spins alone, and a site's is that within a sphere whose radius is about 0.4 of its atom's shortest bond.", "The values with spin–orbit coupling rest on a further run, with no atom moved and the spins started along c. All the others leave it out.", "In our tests on five chlorides and bromides, the gap in r²SCAN with a U was up to 1.5 eV too narrow.", "With spin–orbit coupling a gap in r²SCAN+U+rVV10 is usually too narrow, so it needn't be nearer the real one than the gap without."], "caution": "Some of these results are doubtful; see the notes after them.", "structure": {"cell": {"a": 7.759, "b": 7.964, "c": 9.341, "beta": 107.54}, "sites": [["Mn", "2e", 0.2265, 0.25, 0.3042], ["In", "2e", 0.7668, 0.25, 0.9401], ["In", "2e", 0.7679, 0.25, 0.4419], ["I", "2e", 0.4179, 0.25, 0.5977], ["I", "2e", 0.4273, 0.25, 0.1138], ["I", "4f", 0.0143, 0.0077, 0.7617]], "relaxed_in": "r²SCAN+U+rVV10 (U = 1.7 eV on Mn)", "starting_structure": "a calculated one from the Alexandria database"}, "values": {"magnetic_order": "antiferromagnetic", "kind_of_order_is_decided_in_this_method": true, "net_moment_μB_per_formula_unit": 0.0, "site_moments_μB": {"Mn": [4.49, -4.49]}, "with_spin_orbit": {"sizes_of_spin_moments_μB": {"Mn": 4.49}}, "without_it_on_the_same_k_points": {"sizes_of_spin_moments_μB": {"Mn": 4.49}}, "list_of_orders": [{"order": "spins opposed in half of the Mn–Mn pairs at 6.16 Å, half at 6.96 Å and half at 7.02 Å", "energy_meV_per_magnetic_atom": -1.1}, {"order": "spins opposed in none of the Mn–Mn pairs at 6.16 Å, none at 6.96 Å and all at 7.02 Å", "energy_meV_per_magnetic_atom": -1.1}, {"order": "spins opposed in all of the Mn–Mn pairs at 6.16 Å, none at 6.96 Å and none at 7.02 Å", "energy_meV_per_magnetic_atom": -0.9}, {"order": "the ground state's order (spins opposed in all of the Mn–Mn pairs at 6.16 Å, all at 6.96 Å and all at 7.02 Å)", "energy_meV_per_magnetic_atom": -0.9}, {"order": "parallel spins", "energy_meV_per_magnetic_atom": 0}]}, "ground_state": {"method": "r²SCAN+U+rVV10", "program": "dft", "energy_above_hull_meV_per_atom": 55}, "notes_on_the_results": {"notes": ["By their coarse meshes of k-points, the list's energies can be several meV off.", "Spins are opposed in all of the Mn–Mn pairs at 6.16 Å and in all at 6.96 Å. The spins form alternating (010) layers, 4.0 Å apart. With its spins parallel, the net moment is 5.00 μB per formula unit, which counts the spin outside the spheres too.", "This is the lowest state found from nine collinear starts. The list's distances and energies, per Mn, are from rougher runs with fewer k-points, on the structure relaxed from parallel spins. With the full k-points, and relaxed only where that promised a gain, this state lies 1.0 meV per Mn below parallel spins. Relaxing this order promised next to no gain, so its structure is the one to which the parallel start relaxed. The order that is lowest in the list has no final run to set against this one, so the pattern of the opposed spins is in doubt. The list leaves out further states, from −0.9 up."]}}